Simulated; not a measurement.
{"formula": "CuGeF6", "space_group": "P-1", "property": "lattice thermal conductivity", "of": {"temperature_K": 300}, "method": {"name": "the phonons' Boltzmann equation with three-phonon, four-phonon and isotope scattering but none by spins, and wave-like tunnelling between branches, on forces from r²SCAN", "program": "The DFT code, phono3py 4.13 and FourPhonon 1.3, with our own scripts for the force constants", "known_error": "In our test of r²SCAN near 300 K on 44 crystals that are bonded in three dimensions, it lay typically 13% above single crystals' measured values and 50% above polycrystals', and one in ten was off by a factor of 2. None of those was a metal or a magnet, or held hydrogen."}, "notes": ["The crystal is taken as perfectly ordered, and any mixing of its elements on one kind of site, as in a solid solution, would usually lower the conductivity, and greatly if their masses differ widely.", "The conductivity is a mean over directions, for the perfect lattice as it is at 0 K, whether or not that survives to this temperature.", "The force constants were fitted to the forces in 86 randomly displaced supercells, with Born charges found by perturbation theory with PBEsol+U, on the crystal as relaxed in that, with a U of 7 eV on Cu.", "The forces are those of the antiferromagnetic state that was calculated, at 0 K. Heat that the spins carry is left out, and so is their scattering of phonons. That scattering would lower the lattice's part, above all where the spins are disordered. In our test at 300 K, MnF₂, MnO and MnTe, and NiO and Fe₂O₃ with a U, came out at 0.7 to 1.4 times their measured conductivities, but Cr₂O₃ at 3.4 times.", "The strongest bonds set the cubic forces' share, which says little of a loosely held atom.", "The carriers' medians are weighted by the heat that each mode carries, and that of the free path needn't be the product of the other two. These medians follow whichever modes still carry the heat, so more scattering can raise them.", "The carriers' speed along a direction is only its part that way, and the figures that name no direction are of the mean.", "Branches are counted from the lowest at each wavevector.", "The phonons' mesh has 1,331 wavevectors, and a listed mode's share of the heat is that of all its equivalent wavevectors together. The modes nearest Γ also stand for the longer waves that the mesh misses, so their shares, and those of the lowest frequencies, depend on the mesh.", "Tunnelling between branches is in the conductivity, and is left out of the shares of the heat and of the medians.", "An element's sites are numbered in the order in which the structure lists them.", "The heat capacity and the diffusivity too are the vibrations' alone.", "Wavevectors q are in the reciprocal axes of the conventional cell.", "The remaining notes are on the crystal's structure and ground state.", "r²SCAN can choose the wrong magnetic order, or give one to a crystal that really has none."], "caution": "The crystal's structure or ground state is in some doubt; see the notes after the results.", "values": {"conductivity_W_per_m_K": 5.1, "conductivity_by_axis_W_per_m_K": {"a": 5.4, "b": 4.0, "c": 6.7}, "principal_conductivities_W_per_m_K": [3.1, 5.4, 6.8], "isotopically_pure_conductivity_W_per_m_K": 5.1, "conductivity_in_100_nm_grains_W_per_m_K": 4.2, "conductivity_by_axis_within_one_100_nm_grain_W_per_m_K": {"a": 4.5, "b": 3.4, "c": 5.5}, "frequency_below_which_heat_is_carried_in_100_nm_grains_cm-1": {"50%": 76, "90%": 317}, "percent_of_heat_by_the_lowest_three_branches_in_100_nm_grains": 74, "lattice_thermal_diffusivity_mm2_per_s": 1.8, "isochoric_heat_capacity_MJ_per_m3_K": 2.86, "heat_carriers": {"median_free_path_nm": 14, "median_speed_km_per_s": 2.5, "median_lifetime_ps": 5.1, "percent_of_heat_capacity_that_carries_half_the_heat": 2.6}, "heat_carriers_along_the_best_direction": {"median_speed_km_per_s": 2.2, "median_lifetime_ps": 5.2, "percent_of_heat_capacity_that_carries_half_the_heat": 1.3}, "heat_carriers_along_the_worst_direction": {"median_speed_km_per_s": 1.8, "median_lifetime_ps": 5.2, "percent_of_heat_capacity_that_carries_half_the_heat": 1.1}, "frequency_below_which_heat_is_carried_cm-1": {"50%": 68, "90%": 253}, "percent_of_heat_by_frequency_cm-1": {"0 to 50": 33, "50 to 100": 41, "100 to 150": 9, "150 to 200": 4, "200 to 250": 3, "250 to 300": 1, "300 to 350": 1, "350 to 400": 2, "400 to 450": 1, "over 450": 5}, "percent_of_heat_by_branch": {"1": 31, "2": 29, "3": 19, "4": 2, "5": 2, "6": 1, "7 to 24": 16}, "modes_that_carry_the_most_heat": [{"branch": 3, "at": "q = (0, 0, 1/11)", "equivalent_wavevectors": 2, "frequency_cm-1": 35, "speed_km_per_s": 5.3, "lifetime_ps": 25, "percent_of_heat": 1.7}, {"branch": 3, "at": "q = (0, 1/11, 1/11)", "equivalent_wavevectors": 2, "frequency_cm-1": 30, "speed_km_per_s": 4.9, "lifetime_ps": 19, "percent_of_heat": 1.2}, {"branch": 3, "at": "q = (1/11, 0, 0)", "equivalent_wavevectors": 2, "frequency_cm-1": 27, "speed_km_per_s": 3.7, "lifetime_ps": 31, "percent_of_heat": 1.1}, {"branch": 2, "at": "q = (1/11, 0, −1/11)", "equivalent_wavevectors": 2, "frequency_cm-1": 23, "speed_km_per_s": 2.6, "lifetime_ps": 64, "percent_of_heat": 1.0}, {"branch": 2, "at": "q = (1/11, 1/11, 1/11)", "equivalent_wavevectors": 2, "frequency_cm-1": 21, "speed_km_per_s": 2.5, "lifetime_ps": 58, "percent_of_heat": 0.9}, {"branch": 1, "at": "q = (0, 1/11, 0)", "equivalent_wavevectors": 2, "frequency_cm-1": 16, "speed_km_per_s": 2.1, "lifetime_ps": 83, "percent_of_heat": 0.8}, {"branch": 2, "at": "q = (0, 1/11, 0)", "equivalent_wavevectors": 2, "frequency_cm-1": 16, "speed_km_per_s": 2.0, "lifetime_ps": 77, "percent_of_heat": 0.8}, {"branch": 3, "at": "q = (1/11, 1/11, 0)", "equivalent_wavevectors": 2, "frequency_cm-1": 28, "speed_km_per_s": 4.1, "lifetime_ps": 17, "percent_of_heat": 0.7}], "heat_capacity_weighted_anharmonic_linewidth_percent_of_frequency": 2.8, "cubic_forces_at_classical_thermal_displacements_percent_of_harmonic": 17, "four_phonon_percent_of_heat_carrying_phonons_scattering": 12, "tunnelling_percent_of_conductivity": 7}, "structure": {"cell": {"a": 4.829, "b": 4.955, "c": 5.164, "alpha": 63.11, "beta": 89.73, "gamma": 61.68}, "sites": [["Cu", "1a", 0, 0, 0], ["Ge", "1f", 0.5, 0, 0.5], ["F", "2i", 0.1356, 0.1262, 0.256], ["F", "2i", 0.2555, 0.1334, 0.7389], ["F", "2i", 0.4169, 0.4373, 0.2783]], "relaxed_in": "r²SCAN", "starting_structure": "a calculated one, made by putting other elements into a structure from the Materials Project or the Crystallography Open Database and relaxing it with the learned potential PET-OMat"}, "ground_state": {"method": "r²SCAN", "program": "dft", "energy_above_hull_meV_per_atom": 0, "magnetic_order": "antiferromagnetic"}, "notes_on_the_results": {"notes": ["The direction of the lowest principal value lies 6° from the normal to a and c.", "The conductivity would be 13% higher without four-phonon scattering, and unchanged in the relaxation-time approximation.", "Our own correction for the longest sound waves, which phono3py's mesh samples poorly, gives 8% of the conductivity.", "The grains' walls are taken to scatter every phonon. The conductivity in grains includes 0.35 W/(m K) of tunnelling, which was calculated again with the walls' scattering added to the modes' widths. The values by axis within one grain include tunnelling.", "Tunnelling isn't calculated again for the mean values without four-phonon scattering and with one isotope of each element, but is held at 0.35 W/(m K).", "By the fitted force constants, the lowest optical mode at Γ is 117 cm⁻¹, with 100% of its kinetic energy on F (42% on F1 and 33% on F2); and the lowest mode of the waves that double the cell, at q = (0, 1/2, 0), is 56 cm⁻¹, moving the atoms mostly along a, with 41% of its kinetic energy on F (16% on F1 and 15% on F2), 31% on Ge and 28% on Cu. A mode can be low because its atoms are heavy, so these shares needn't show which atom is held most loosely.", "A separate calculation of its harmonic spectrum, by frozen waves, found no imaginary mode at its own wavevectors.", "The remaining notes are on the crystal's structure and ground state.", "Without a U, the gap in r²SCAN of a compound with moments on an open d shell can be several times too narrow."]}, "run_times": {"this_property": ["Drawing of randomly displaced supercells: 2 s on 4 vCPUs (AMD EPYC).", "r²SCAN single point, 90 runs (spin-polarised): from 12 s (48 atoms, 2×2×2 k-mesh) to 70 s (80 atoms, 18 k-points) on 16 vCPUs, summing to 41 min.", "PBEsol+U single point, 4 runs (16 atoms, spin-polarised): from 10 s (32 k-points, light settings) to 14 s (60 k-points) on 4 vCPUs (AMD EPYC), summing to 48 s.", "PBEsol+U single point (16 atoms, 224 k-points, spin-polarised): 15 s on 16 vCPUs (AMD EPYC).", "PBEsol+U search for the lowest filling of the orbitals, 2 runs (16 atoms, 18 k-points, spin-polarised, light settings): 5 to 31 s each on 4 vCPUs (AMD EPYC).", "PBEsol+U relaxation (16 atoms, 60 k-points, spin-polarised, 7 steps): 15 s on 16 vCPUs (AMD EPYC).", "PBEsol+U single point with band energies, 3 runs (16 atoms, 224 k-points, spin-polarised): from 16 s (bands at 60 k-points) to 25 s (bands at 177 k-points) on 16 vCPUs (AMD EPYC), summing to 59 s.", "PBEsol+U DFPT permittivity and Born charges with their ground state (16 atoms, 60 k-points, further k-points of its own for the field's response, spin-polarised): 26 s on 16 vCPUs (AMD EPYC).", "phono3py and FourPhonon, phonon Boltzmann transport with three-phonon scattering and randomly sampled four-phonon processes, after a fit of force constants to given forces (8 atoms, 1,331 three-phonon q-points): 8.6 min on 16 vCPUs (AMD EPYC).", "Together these used 14 vCPU-hours."]}}